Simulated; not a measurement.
{"formula": "Ba2AgO", "space_group": "P2_1/c", "property": "Bader charges", "method": {"name": "r²SCAN+rVV10, with Bader's analysis of the density", "program": "our DFT code", "known_error": "In our tests on over 100 crystals, our DFT code's and VASP's mean charges of an element differed by 0.01 e in the median, and by about 0.3 e at most, in perchlorates, where our DFT code's match a calculation with all the electrons."}, "notes": ["Sites are numbered by element in the order of the structure's list, and are given only where an element's atoms differ by 0.05 e or more.", "A Bader charge is not an oxidation state: in a salt it's usually smaller, and in an alloy it also counts how the atoms share the space.", "Our own script averages the atoms' charges, and gives any maximum of the density on a bond between two like atoms of a non-metal or metalloid to those atoms.", "Electrons between the atoms, as in an electride, count as an atom's unless the density has a maximum there."], "values": {"mean_charges_e": {"Ba": 1.29, "Ag": -1.1, "O": -1.47}, "charges_of_unlike_sites_e": {"Ba1": 1.4, "Ba2": 1.17}, "mean_basin_volumes_Å3": {"Ba": 29.6, "Ag": 42.3, "O": 17.8}}, "structure": {"cell": {"a": 9.592, "b": 7.039, "c": 7.18, "beta": 100.49}, "sites": [["Ba", "4e", 0.0464, 0.2483, 0.0165], ["Ba", "4e", 0.3389, 0.5794, 0.3274], ["Ag", "4e", 0.3744, 0.0733, 0.3814], ["O", "4e", 0.0815, 0.534, 0.2657]], "relaxed_in": "r²SCAN+rVV10", "starting_structure": "a calculated one from the Alexandria database"}, "ground_state": {"method": "r²SCAN+rVV10", "program": "our DFT code", "energy_above_hull_meV_per_atom": 86, "magnetic_order": "none"}, "run_times": {"this_property": ["Our DFT code, r²SCAN+rVV10 single point with Bader charges (16 atoms, 200 k-points): 41 s on 16 vCPUs (Intel Xeon)."]}}